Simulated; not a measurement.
{"material": "Hf0.5Zr0.5O2, as a (111) film at -1% biaxial strain", "series": ["Hf0.5Zr0.5O2, in a cell of 32 formula units, as a film at -1% strain: the film's plane changes", "Hf0.5Zr0.5O2, in a cell of 32 formula units, as a (111) film: the strain changes", "Fluorite oxides, in a cell of 32 formula units, as a (111) film at -1% strain: the host changes"], "method": "Plane-wave PAW DFT in our DFT code, with static nuclei, in a neutral periodic cell of 32 formula units, Hf16Zr16O64. Structures were searched with the learned potential PET-MAD, which also proposed the steps, and relaxed on r²SCAN+rVV10's forces at the k-point (¼, ¼, ¼). Values in r²SCAN, PBEsol and LDA are each relaxed again in that functional, on its own lattice, and HSE06's are single points on the r²SCAN+rVV10 structures. Energies, gaps and charges are taken on four k-points that include Γ, after a search for lower electronic states, which also tries spin in the main method, and in the others if the gap is narrow. A gap is between the last filled and the first empty level there, a defect's included. The smooth cutoff is centred at 570 eV, or 510 eV in HSE06. The film is a bulk cell with no surfaces, whose plane is held at this strain from the same composition's stress-free polar phase (positive is tensile). It can stretch and shear out of that plane. The polar phase's long axis is a, its polar and spacer layers alternate along b, and its polar axis is c. Space groups are those of the pure oxides. The starting state was tested for a plateau by relaxing its atoms further, towards 0.001 eV/Å, and then its cell if they moved, and any fall of over 0.5 meV per formula unit was kept. The reversed states and any minimum on a route weren't tested so. The cations are in one fixed quasi-random arrangement. Coordinations are Hoppe's effective ones, with their weighted bond lengths. Uniform reversal is a climbing elastic band on which the rows of anions along c are held in step, as is the ions' net shift along a and b. The atoms are otherwise free. A barrier is its top over the starting state. That top wasn't tested for a second unstable direction, so a lower way may lie beside it. The polarisation is half the charge that a reversal moves along c, by Berry phases. Those phases, and the images' and the reversed state's energies, are at (¼, ¼, ¼). The steepest slope is the field along c at which the band's own path would run downhill throughout. Nothing is relaxed in a field, so it only estimates the intrinsic coercive field. Real films switch by nuclei and moving walls, at lower fields. The free path holds no atoms, and its barrier depends on the cell's size. It was searched with PET-MAD, on which its way between the saddles rests. The other methods have only the saddle that is highest in the main one.", "known_errors": ["The checks against measurements give mean differences, for r²SCAN+rVV10 unless another method is named. Our marks were set beforehand. A value's is in brackets, and changes between compositions or stresses have to be within 50% of their size, with 80% going the right way.", "The polarisation by the tetragonal route, against spontaneous ones inferred from Y-doped HfO2 films: 12% off on 3 values (mark 20%). This met our marks.", "That polarisation, against √3 times the remanent one of (111) HfO2 films with Ce, Y or Zr: 2.1 times as large on 5 values (mark 20%); the changes are 46% off; 2 of 2 go the right way. This missed our marks. A remanent value counts only the part of a film that is polar and switches.", "The steepest slope of a uniform reversal's energy against its polarisation, on the route where it's least, against the coercive fields along c of (111) HfO2 films with Ce, Y or Zr: 7.7 times as large on 5 values (mark 50%). This missed our marks. Films switch by nuclei and moving walls.", "Barriers have no measured values. Other dopants weren't checked, nor the effects of vacancies or strain.", "VASP's r²SCAN+rVV10 differs by 4% on 22 barriers (of 74 meV per formula unit on average).", "In undoped crystals, on 24 barriers (of 106 meV per formula unit on average), the differences from the RPA are 5% for r²SCAN+rVV10, 7% for r²SCAN, 5% for PBEsol, 9% for LDA and 12% for HSE06.", "The free path is searched twice, the second time harder, and the lower sound one is kept. ", "Our DFT code warns that the Berry phases' mesh is coarse, but 2×2×4 k-points changed 15 polarisations by 0.3% at most.", "Another quasi-random arrangement of the dopants changed 48 uniform barriers by 11% on average, and 37 meV per formula unit at most."], "starting_state": {"r²SCAN+rVV10": {"a_b_c_A": [5.225, 5.023, 5.047], "angles_deg": [89.2, 89.3, 89.3], "volume_per_cation_site_A3": 33.11, "by_element": {"Hf": {"coordination": 6.8, "bond_A": 2.126, "bader_charge_e": 2.73}, "Zr": {"coordination": 6.8, "bond_A": 2.139, "bader_charge_e": 2.69}, "O": {"coordination": 3.4, "bond_A": 2.131, "bader_charge_e": -1.35}}, "mean_anion_shifts_from_fluorite_A": {"tetragonal_along_a": 0.351, "polar_along_c": 0.294, "antipolar_along_c": 0.289}, "mean_stress_in_the_plane_GPa": -4.1}, "gap_eV": {"r²SCAN+rVV10": 4.6, "HSE06": 5.73}}, "uniform_reversal": {"by the tetragonal structure": {"motion": "The threefold oxygens go back through their fluorite sites, and the same layers end polar.", "barrier_meV_per_formula_unit": {"r²SCAN+rVV10": 62.5, "r²SCAN": 60.7, "PBEsol": 59.0, "LDA": 57.7, "HSE06": 57.4}, "polarisation_uC_per_cm2": {"r²SCAN+rVV10": 56.0, "r²SCAN": 54.2, "PBEsol": 56.6, "LDA": 58.7}, "steepest_slope_as_a_field_there_and_back_MV_per_cm": {"r²SCAN+rVV10": [14.1, 14.7], "r²SCAN": [13.3, 13.9], "PBEsol": [13.5, 13.9], "LDA": [14.2, 14.8]}, "reversed_state's_energy_meV_per_formula_unit": {"r²SCAN+rVV10": 0.5, "r²SCAN": 0.6, "PBEsol": 0.5, "LDA": 0.5}, "r²SCAN+rVV10": {"tetragonal_minimum": "yes", "polarisation_normal_to_the_film_uC_per_cm2": 33.0, "anions'_mean_travel_against_the_cations_A": 0.59, "effective_charge_of_an_anion_over_that_travel_e": -1.96, "images": {"charge_switched_uC_per_cm2": [0.0, 7.3, 14.5, 22.6, 33.2, 42.0, 55.2, 69.6, 79.5, 89.2, 97.2, 104.6, 112.0], "energy_meV_per_formula_unit": [0.0, 8.8, 28.5, 49.6, 59.7, 55.7, 50.0, 57.1, 62.6, 52.6, 31.0, 10.0, 0.5], "largest_force_left_eV_per_A": 0.04}}, "top": {"r²SCAN+rVV10": {"a_b_c_A": [5.215, 5.05, 5.062], "angles_deg": [88.8, 89.3, 89.1], "volume_per_cation_site_A3": 33.32, "by_element": {"Hf": {"coordination": 6.3, "bond_A": 2.118, "bader_charge_e": 2.73}, "Zr": {"coordination": 6.4, "bond_A": 2.133, "bader_charge_e": 2.69}, "O": {"coordination": 3.2, "bond_A": 2.125, "bader_charge_e": -1.36}}, "mean_anion_shifts_from_fluorite_A": {"tetragonal_along_a": 0.295, "polar_along_c": -0.116, "antipolar_along_c": -0.081}, "mean_stress_in_the_plane_GPa": -3.3}, "gap_eV": {"r²SCAN+rVV10": 4.91, "HSE06": 6.07}}}, "with the layers changing roles": {"motion": "The spacer layers turn polar as the polar ones turn into spacers. Halfway is the Pbcn structure, or the tetragonal one where the antipolar shift vanishes.", "barrier_meV_per_formula_unit": {"r²SCAN+rVV10": 59.8, "r²SCAN": 58.1, "PBEsol": 56.7, "LDA": 55.0, "HSE06": 55.0}, "polarisation_uC_per_cm2": {"r²SCAN+rVV10": 55.8, "r²SCAN": 54.0, "PBEsol": 56.4, "LDA": 58.5}, "steepest_slope_as_a_field_there_and_back_MV_per_cm": {"r²SCAN+rVV10": [14.2, 13.9], "r²SCAN": [13.0, 12.9], "PBEsol": [14.0, 13.4], "LDA": [14.1, 13.9]}, "reversed_state's_energy_meV_per_formula_unit": {"r²SCAN+rVV10": -0.4, "r²SCAN": -0.3, "PBEsol": -0.3, "LDA": -0.4}, "antipolar_shift_near_halfway_A": {"r²SCAN+rVV10": 0.01, "r²SCAN": 0.0, "PBEsol": 0.02, "LDA": 0.02}, "r²SCAN+rVV10": {"polarisation_normal_to_the_film_uC_per_cm2": 32.9, "anions'_mean_travel_against_the_cations_A": 0.587, "effective_charge_of_an_anion_over_that_travel_e": -1.96, "images": {"charge_switched_uC_per_cm2": [0.0, 8.4, 16.8, 25.8, 33.2, 57.9, 77.1, 78.6, 82.8, 89.7, 96.5, 103.8, 111.6], "energy_meV_per_formula_unit": [0.0, 11.6, 35.4, 55.1, 59.9, 50.5, 59.6, 59.6, 57.7, 47.5, 29.9, 9.7, -0.4], "largest_force_left_eV_per_A": 0.07}}, "top": {"r²SCAN+rVV10": {"a_b_c_A": [5.215, 5.055, 5.063], "angles_deg": [88.7, 89.2, 89.1], "volume_per_cation_site_A3": 33.36, "by_element": {"Hf": {"coordination": 6.3, "bond_A": 2.119, "bader_charge_e": 2.73}, "Zr": {"coordination": 6.4, "bond_A": 2.135, "bader_charge_e": 2.7}, "O": {"coordination": 3.2, "bond_A": 2.127, "bader_charge_e": -1.36}}, "mean_anion_shifts_from_fluorite_A": {"tetragonal_along_a": 0.295, "polar_along_c": 0.111, "antipolar_along_c": 0.077}, "mean_stress_in_the_plane_GPa": -2.7}, "gap_eV": {"r²SCAN+rVV10": 4.88, "HSE06": 6.04}}}, "across the cation planes": {"motion": "The threefold oxygens go on through a plane of cations, by the Pbcm structure. That moves charge the opposite way to the other two routes.", "barrier_meV_per_formula_unit": {"r²SCAN+rVV10": 143.1, "r²SCAN": 156.3, "PBEsol": 147.7, "LDA": 145.1, "HSE06": 174.3}, "polarisation_uC_per_cm2": {"r²SCAN+rVV10": 66.2, "r²SCAN": 67.3, "PBEsol": 65.9, "LDA": 65.8}, "steepest_slope_as_a_field_there_and_back_MV_per_cm": {"r²SCAN+rVV10": [15.3, 15.4], "r²SCAN": [16.2, 16.3], "PBEsol": [15.9, 15.9], "LDA": [16.1, 16.2]}, "reversed_state's_energy_meV_per_formula_unit": {"r²SCAN+rVV10": 0.2, "r²SCAN": 0.3, "PBEsol": 0.2, "LDA": 0.2}, "r²SCAN+rVV10": {"polarisation_normal_to_the_film_uC_per_cm2": 39.1, "anions'_mean_travel_against_the_cations_A": 0.673, "effective_charge_of_an_anion_over_that_travel_e": -2.03, "images": {"charge_switched_uC_per_cm2": [0.0, 7.6, 18.1, 32.1, 48.6, 66.4, 83.8, 100.2, 114.1, 124.7, 132.4], "energy_meV_per_formula_unit": [0.0, 8.2, 35.5, 79.4, 123.7, 142.9, 124.3, 80.3, 36.1, 8.5, 0.2], "largest_force_left_eV_per_A": 0.03}}, "top": {"r²SCAN+rVV10": {"a_b_c_A": [5.259, 4.98, 4.966], "angles_deg": [90.6, 89.8, 89.4], "volume_per_cation_site_A3": 32.51, "by_element": {"Hf": {"coordination": 6.1, "bond_A": 2.107, "bader_charge_e": 2.72}, "Zr": {"coordination": 6.1, "bond_A": 2.122, "bader_charge_e": 2.68}, "O": {"coordination": 3.0, "bond_A": 2.1, "bader_charge_e": -1.35}}, "mean_anion_shifts_from_fluorite_A": {"tetragonal_along_a": 0.371, "polar_along_c": 0.621, "antipolar_along_c": 0.621}, "mean_stress_in_the_plane_GPa": -2.0}, "gap_eV": {"r²SCAN+rVV10": 4.69, "HSE06": 5.72}}}}, "easiest_uniform_route": {"r²SCAN+rVV10": "with the layers changing roles", "r²SCAN": "with the layers changing roles", "PBEsol": "with the layers changing roles", "LDA": "with the layers changing roles", "HSE06": "with the layers changing roles"}, "lowest_free_path_found": {"search": "PET-MAD relaxed 14 paths, towards 3 reversed states. The one that was kept, by its r²SCAN+rVV10 top, began as the route across the cation planes, taken by single rows of oxygen. It has 7 high summits in PET-MAD, of which r²SCAN+rVV10 refined 1.", "barrier_meV_per_formula_unit": {"r²SCAN+rVV10": 39.2, "r²SCAN": 39.7, "PBEsol": 36.6, "LDA": 39.4, "HSE06": 41.4}, "PET-MAD": {"deepest_well_on_the_way_under_both_polar_states_meV_per_formula_unit": 18}, "r²SCAN+rVV10": {"barrier_eV_per_cell": 1.25, "barrier_over_the_lowest_uniform_one": 0.66, "rows_of_oxygen_at_the_top": {"under a fifth of the way": 4, "on their way": 4, "over four fifths of the way": 0}}, "top": {"r²SCAN+rVV10": {"a_b_c_A": [5.197, 5.048, 5.091], "angles_deg": [88.5, 89.2, 89.4], "volume_per_cation_site_A3": 33.37, "by_element": {"Hf": {"coordination": 6.7, "bond_A": 2.127, "bader_charge_e": 2.73}, "Zr": {"coordination": 6.7, "bond_A": 2.14, "bader_charge_e": 2.69}, "O": {"coordination": 3.4, "bond_A": 2.13, "bader_charge_e": -1.35}}, "mean_anion_shifts_from_fluorite_A": {"tetragonal_along_a": 0.342, "polar_along_c": 0.425, "antipolar_along_c": 0.424}, "mean_stress_in_the_plane_GPa": -1.1}, "gap_eV": {"r²SCAN+rVV10": 4.66, "HSE06": 5.81}}}, "changes": {"from": "Hf0.5Zr0.5O2, as a (111) film at 0% biaxial strain", "the barrier to uniform reversal by the tetragonal structure, in meV per formula unit": {"r²SCAN+rVV10": -0.1, "r²SCAN": -0.7, "PBEsol": -0.5, "LDA": 0.1, "HSE06": -2.6, "methods_agree_on_the_sign": "too close to tell"}, "the barrier to uniform reversal with the layers changing roles, in meV per formula unit": "Not compared, as the two cases' bands pass by different structures halfway.", "the barrier to uniform reversal across the cation planes, in meV per formula unit": {"r²SCAN+rVV10": -8.5, "r²SCAN": -8.0, "PBEsol": -7.8, "LDA": -8.9, "HSE06": -8.6, "methods_agree_on_the_sign": "yes"}, "the barrier on the lowest free path found, in meV per formula unit": {"r²SCAN+rVV10": -18.6, "r²SCAN": -22.4, "PBEsol": -20.6, "LDA": -17.6, "methods_agree_on_the_sign": "yes"}, "the polarisation that reverses by the tetragonal structure, in μC/cm²": {"r²SCAN+rVV10": 2.2, "r²SCAN": 2.2, "PBEsol": 2.1, "LDA": 2.1, "methods_agree_on_the_sign": "yes"}, "the polarisation that reverses across the cation planes, in μC/cm²": {"r²SCAN+rVV10": -1.1, "r²SCAN": -1.2, "PBEsol": -1.0, "LDA": -1.0, "methods_agree_on_the_sign": "yes"}}, "r²SCAN+rVV10_structure_at_the_top_with_the_layers_changing_roles": {"cell_A": [[10.43, 0.13, 0.101], [0.034, 10.109, 0.101], [0.034, 0.13, 10.126]], "fractional_positions": {"Hf": "0.0055 0.0011 0.0109; 0.0049 0.0011 0.5105; 0.9924 0.2454 0.7582; 0.0057 0.5025 0.5104; 0.9924 0.7456 0.2600; 0.2571 0.2495 0.5141; 0.2580 0.7493 0.5140; 0.4928 0.2473 0.2599; 0.4924 0.2476 0.7605; 0.5053 0.5015 0.0104; 0.5056 0.5023 0.5104; 0.4928 0.7456 0.2588; 0.7448 0.0050 0.7625; 0.7574 0.2481 0.0125; 0.7553 0.2490 0.5132; 0.7571 0.7491 0.0131", "Zr": "0.9928 0.2461 0.2615; 0.0038 0.4996 0.0112; 0.9939 0.7472 0.7605; 0.2464 0.0030 0.2648; 0.2455 0.0053 0.7635; 0.2546 0.2495 0.0152; 0.2466 0.5035 0.2649; 0.2457 0.5044 0.7638; 0.2542 0.7491 0.0151; 0.5054 0.0022 0.0111; 0.5047 0.0020 0.5110; 0.4939 0.7474 0.7615; 0.7458 0.0042 0.2630; 0.7451 0.5045 0.2631; 0.7460 0.5027 0.7636; 0.7562 0.7497 0.5145", "O": "0.1456 0.1283 0.1393; 0.1027 0.1327 0.3911; 0.1456 0.1347 0.6399; 0.1009 0.1330 0.8897; 0.0928 0.3832 0.1548; 0.1581 0.3876 0.4078; 0.0889 0.3882 0.6569; 0.1589 0.3877 0.9062; 0.1451 0.6299 0.1409; 0.1028 0.6340 0.3903; 0.1470 0.6333 0.6388; 0.1024 0.6323 0.8905; 0.0916 0.8834 0.1544; 0.1596 0.8880 0.4082; 0.0911 0.8885 0.6558; 0.1579 0.8880 0.9057; 0.3975 0.1175 0.1420; 0.3518 0.1203 0.3909; 0.3968 0.1199 0.6407; 0.3519 0.1208 0.8904; 0.3410 0.3624 0.1563; 0.4095 0.3654 0.4049; 0.3395 0.3635 0.6550; 0.4099 0.3660 0.9041; 0.3975 0.6164 0.1406; 0.3527 0.6196 0.3907; 0.3978 0.6188 0.6396; 0.3523 0.6196 0.8911; 0.3410 0.8616 0.1567; 0.4104 0.8639 0.4042; 0.3410 0.8652 0.6539; 0.4084 0.8660 0.9049; 0.6461 0.1347 0.1399; 0.6023 0.1356 0.3906; 0.6460 0.1332 0.6403; 0.6032 0.1336 0.8891; 0.5901 0.3884 0.1564; 0.6588 0.3889 0.4070; 0.5897 0.3865 0.6550; 0.6586 0.3869 0.9070; 0.6456 0.6344 0.1400; 0.6021 0.6342 0.3901; 0.6462 0.6313 0.6399; 0.6030 0.6327 0.8913; 0.5910 0.8876 0.1569; 0.6599 0.8895 0.4071; 0.5927 0.8873 0.6561; 0.6596 0.8870 0.9052; 0.8970 0.1175 0.1397; 0.8517 0.1192 0.3915; 0.8966 0.1161 0.6405; 0.8515 0.1165 0.8905; 0.8404 0.3643 0.1530; 0.9088 0.3651 0.4058; 0.8388 0.3603 0.6560; 0.9095 0.3618 0.9038; 0.8966 0.6183 0.1408; 0.8529 0.6193 0.3908; 0.8978 0.6165 0.6409; 0.8513 0.6178 0.8915; 0.8401 0.8625 0.1554; 0.9110 0.8652 0.4036; 0.8407 0.8642 0.6559; 0.9101 0.8626 0.9074"}}, "run_times": ["tighter r²SCAN+rVV10 relaxations of the phases in our DFT code, 6 runs (96 atoms): 70 to 264 s each on 8 vCPUs (AMD EPYC, Intel Xeon).", "one route's r²SCAN+rVV10 relaxations and elastic bands in our DFT code, with starts and steps from PET-MAD, 3 runs (96 atoms): 685 to 1,530 s each on 4 vCPUs (AMD EPYC).", "a search for paths with PET-MAD, and its r²SCAN+rVV10 saddles in our DFT code (96 atoms): 863 s on 8 vCPUs (AMD EPYC).", "a search for paths with PET-MAD, and its r²SCAN+rVV10 saddles in our DFT code (96 atoms): 1,370 s on 16 vCPUs (AMD EPYC).", "r²SCAN+rVV10 single points in our DFT code, with a search for lower electronic states and Bader charges (96 atoms): 653 s on 16 vCPUs (AMD EPYC).", "the phases, bands and saddle relaxed again in r²SCAN, in our DFT code, with steps from PET-MAD (96 atoms): 1,191 s on 8 vCPUs (AMD EPYC).", "tighter r²SCAN relaxations of the phases in our DFT code (96 atoms): 435 s on 8 vCPUs (Intel Xeon).", "r²SCAN single points in our DFT code, with a search for lower electronic states (96 atoms): 313 s on 16 vCPUs (AMD EPYC).", "the phases, bands and saddle relaxed again in PBEsol, in our DFT code, with steps from PET-MAD (96 atoms): 732 s on 8 vCPUs (AMD EPYC).", "tighter PBEsol relaxations of the phases in our DFT code (96 atoms): 162 s on 8 vCPUs (AMD EPYC).", "PBEsol single points in our DFT code, with a search for lower electronic states (96 atoms): 106 s on 16 vCPUs (AMD EPYC).", "the phases, bands and saddle relaxed again in LDA, in our DFT code, with steps from PET-MAD (96 atoms): 984 s on 8 vCPUs (AMD EPYC).", "tighter LDA relaxations of the phases in our DFT code (96 atoms): 139 s on 8 vCPUs (AMD EPYC).", "LDA single points in our DFT code, with a search for lower electronic states (96 atoms): 78 s on 16 vCPUs (AMD EPYC).", "HSE06 single points in our DFT code, with a search for lower electronic states (96 atoms): 72 s on one H200.", "r²SCAN+rVV10 single points in our DFT code, with a search for lower electronic states and Berry phases (96 atoms): 794 s on 16 vCPUs (AMD EPYC).", "r²SCAN single points in our DFT code, with a search for lower electronic states and Berry phases (96 atoms): 726 s on 16 vCPUs (AMD EPYC).", "PBEsol single points in our DFT code, with a search for lower electronic states and Berry phases (96 atoms): 205 s on 16 vCPUs (AMD EPYC).", "LDA single points in our DFT code, with a search for lower electronic states and Berry phases (96 atoms): 198 s on 16 vCPUs (AMD EPYC)."]}